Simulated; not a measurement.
{"formula": "BaSrZn2Sn2", "space_group": "P-3m1", "property": "relaxed structure and formation energy", "method": {"name": "r²SCAN", "program": "dft", "known_error": "On alloys and other crystals with few anions or none in our tests, it missed measured formation enthalpies by 0.05 eV per atom and volumes by 1.5% on average."}, "notes": ["A learned potential took the relaxation's first steps, and DFT finished it. No distortion of lower symmetry was looked for, except any that an order of spins or orbitals brings, so the crystal may be unstable against one.", "The values with spin–orbit coupling rest on a further run, with no atom moved. All the others leave it out.", "The hull is built from a list of measured and predicted phases of these elements, in the same method. Most of those were relaxed by a learned potential and then loosely by DFT, which in a few left the potential's cell as it was.", "The states at the Fermi level are averaged over about 0.1 eV.", "Our list of phases has no other structure of this formula, so none was compared.", "r²SCAN puts grey tin, the reference for Sn, about 0.1 eV per atom too far below white tin, the metal (against the real difference in Mehl et al., arXiv:2010.07168). So a metal's formation energy can be about 0.1 eV too high for each Sn atom, as our fit to measured intermetallics also finds, with a wide scatter. That changes its energy above the hull only where elemental Sn is a competing phase."], "values": {"formation_energy_eV_per_atom": -0.628, "energy_above_hull_meV_per_atom": 0, "cohesive_energy_eV_per_atom": 2.84, "band_gap_eV": 0.0, "states_at_fermi_level_per_eV_per_atom": 0.16, "unenhanced_sommerfeld_coefficient_mJ_per_K2_per_mol_of_atoms": 0.38, "density_g_per_cm3": 5.49, "volume_Å3_per_atom": 29.9, "magnetic_order": "none", "formation_energy_with_spin_orbit_eV_per_atom": -0.629, "band_gap_with_spin_orbit_eV": 0.0, "states_at_fermi_level_with_spin_orbit_per_eV_per_atom": 0.17, "dimensions_of_bonding": 3, "is_polar": false, "nearest_neighbours_Å": {"Zn–Sn": 2.69, "Sr–Zn": 3.49, "Ba–Sn": 3.66}, "neighbours": {"Ba": "6 Sn at 3.66 Å and 6 Zn at 3.70 Å", "Sr": "6 Zn at 3.49 Å and 6 Sn at 3.53 Å", "Zn": "3 Sn at 2.69 Å, 3 Sr at 3.49 Å and 3 Ba at 3.70 Å", "Sn": "3 Zn at 2.69 Å, 3 Sr at 3.53 Å and 3 Ba at 3.66 Å"}, "lowest_mixture_of_other_formulas": [{"formula": "BaSr2Zn3Sn3", "space_group": "P6_3/mmc", "share_of_atoms": 0.75, "formation_energy_eV_per_atom": -0.625, "structure_is_from": "our own calculations"}, {"formula": "BaZnSn", "space_group": "P6_3/mmc", "share_of_atoms": 0.25, "formation_energy_eV_per_atom": -0.636, "structure_is_from": "the Materials Project"}], "energy_above_that_mixture_meV_per_atom": 0}, "structure": {"cell": {"a": 4.652, "c": 9.57}, "sites": [["Ba", "1a", 0, 0, 0], ["Sr", "1b", 0, 0, 0.5], ["Zn", "2d", "1/3", "2/3", 0.2667], ["Sn", "2d", "1/3", "2/3", 0.74]], "relaxed_in": "r²SCAN", "before_relaxation": {"source": "a calculated one from the Open Quantum Materials Database", "space_group": "P-3m1", "cell": {"a": 4.705, "c": 9.447}, "sites": [["Ba", "1a", 0, 0, 0], ["Sr", "1b", 0, 0, 0.5], ["Zn", "2d", "1/3", "2/3", 0.2641], ["Sn", "2d", "1/3", "2/3", 0.7389]]}}, "notes_on_the_results": {"notes": ["The formation energy is relative to bcc Ba, fcc Sr (ferromagnetic in r²SCAN, unlike the real metal; the moments lower it by about 8 meV per atom), hcp Zn and grey Sn.", "The relaxed crystal is itself among the listed phases, one from our own calculations.", "No lower state came from starting with parallel spins.", "It has no gap, as the valence and conduction bands overlap, by at least 0.43 eV.", "With spin–orbit coupling it has no gap, as the valence and conduction bands overlap by at least 0.58 eV. Without it there is none, as they overlap by at least 0.43 eV. The two overlaps come from different k-points, so a change in them needn't all be the coupling's."]}, "run_times": {"relaxation_and_ground_state": ["The learned potential PET-MAD, first guess at the structure, which DFT may not use (6 atoms): 11 s on 4 vCPUs (AMD EPYC).", "r²SCAN single point, 5 runs (6 atoms): from 6 s (243 k-points, light settings) to 19 s (243 k-points, spin-polarised, light settings) on 4 vCPUs (AMD EPYC), summing to 57 s.", "r²SCAN relaxation (6 atoms, 243 k-points, 4 steps): 14 s on 4 vCPUs (AMD EPYC).", "r²SCAN single point with band energies, 2 runs (6 atoms, 300 k-points): 17 s (bands at 19 k-points) and 28 s (bands at 153 k-points) on 4 vCPUs (AMD EPYC).", "r²SCAN single point with band energies (6 atoms, 300 k-points, bands at 449 k-points): 12 s on 16 vCPUs (Intel Xeon).", "r²SCAN single point with density of states (6 atoms, 144 k-points, 1,152-point k-mesh for the density of states): 24 s on 4 vCPUs (AMD EPYC).", "r²SCAN+SOC single point with density of states (6 atoms, 144 k-points, 1,152-point k-mesh for the density of states): 28 s on 16 vCPUs (AMD EPYC).", "r²SCAN+SOC single point with band energies (6 atoms, 144 k-points, bands at 10 k-points): 63 s on 4 vCPUs (AMD EPYC).", "Together these used 25 vCPU-minutes."]}}